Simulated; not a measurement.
{"formula": "MgIn2F4", "space_group": "I4/mmm", "property": "electric field gradients and quadrupole couplings", "method": {"name": "r²SCAN", "program": "dft", "known_error": "In our tests on 74 crystals, 83 quadrupole couplings of various elements lay typically 10% from the measured ones, and within 25% four times in five, though small ones can be far off."}, "notes": ["The gradients are for atoms at rest. Vzz is the tensor's principal value of largest size. A coupling is the size of eQVzz/h, for the isotope's tabulated quadrupole moment Q (Stone, IAEA, INDC(NDS)-0833, 2021). A site's number counts its element's sites in the structure's order.", "Spin–orbit coupling is left out, which can move the gradients at and beside In. In our tests it moved some heavy elements' by next to nothing, and Bi's in Bi₂Se₃ by over half.", "The remaining notes are on the crystal's structure and ground state.", "The gap of a halide in r²SCAN is typically 25 to 35% too narrow, by our tests."], "structure": {"cell": {"a": 3.931, "c": 14.96}, "sites": [["Mg", "2a", 0, 0, 0], ["In", "4e", 0, 0, 0.3519], ["F", "4c", 0, 0.5, 0], ["F", "4e", 0, 0, 0.1316]], "relaxed_in": "r²SCAN", "starting_structure": "a calculated one from the Alexandria database"}, "values": {"sites": {"Mg": {"Vzz_1e21_V_per_m2": -0.39, "asymmetry": 0.0, "isotope": "25Mg", "quadrupole_coupling_size_MHz": 1.86, "highest_NQR_line_MHz": 0.557}, "In": {"Vzz_1e21_V_per_m2": 2.08, "asymmetry": 0.0, "Vzz_axis": "along c", "isotope": "115In", "quadrupole_coupling_size_MHz": 38.8, "highest_NQR_line_MHz": 6.46}, "F1": {"Vzz_1e21_V_per_m2": 2.55, "asymmetry": 0.01}, "F2": {"Vzz_1e21_V_per_m2": -0.025, "asymmetry": 0.0}}}, "ground_state": {"method": "r²SCAN", "program": "dft", "energy_above_hull_meV_per_atom": 115, "magnetic_order": "none"}, "notes_on_the_results": {"notes": ["By Löwdin's projections, In's p orbital along the axis of Vzz holds 0.21 electrons, and the two across it 0.23 each on average. These counts move charge from anions to cations, so they compare only between sites with like neighbours, and to about 0.03 electron. In our tests an imbalance of under 0.2 electron followed the gradient poorly."]}, "run_times": {"this_property": ["r²SCAN single point with electric field gradients (7 atoms, 400 k-points): 8 s on 4 vCPUs (Intel Xeon).", "r²SCAN single point (7 atoms, 400 k-points): 9 s on 4 vCPUs (Intel Xeon).", "Together these used 68 vCPU-seconds."]}}